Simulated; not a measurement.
{"formula": "PbNi(SeO3)2", "space_group": "Cmc2_1", "property": "orbital make-up of the electronic states", "method": {"name": "r²SCAN+U (U = 2.4 eV on Ni), with Löwdin's projections of the states", "program": "our DFT code", "known_error": "In our tests on eleven compounds of Cr to Ni, VASP's U, which acts on other orbitals than our DFT code's, gave the d states 1 to 9 points more of the valence edge, in one made the lowest empty state another band's, and moved the d states' centre up by up to 0.4 eV and the anion's p down by up to 0.6 in the five where those were compared, while another choice of orbitals often changes a share by 10 to 60% of itself."}, "notes": ["Our DFT code projects the states on free atoms' orbitals, made orthogonal by Löwdin's method, and our own script averages over energy, so counts and shares are approximate.", "A shell's centre is the mean energy of the middle 80% of its filled states, over all its element's atoms, and its marks are the means around their 10% and 90% points. Its count includes its share of the bonds, so a formally empty shell has one too.", "What a shell has below the lowest energy that is counted, as in the 2s bands of N, O and F, is left out, so its count can be short.", "Energies are from the valence-band top, and states are counted down to −12 eV, or −17 for Pb 6s. A shell may have gaps between its marks, so its centre is a mean and needn't be a level. Weight in a distant band can pull a mark far out, and the centre too.", "The U lowers the filled states of the shell that it acts on and raises the empty ones, so these figures depend on its size.", "The shares of the highest filled and the lowest empty state are means over any states that are degenerate with them. Those within 0.3 eV can differ, since a flatter band nearby can outweigh that state.", "The rest of the states lies in shells that aren't named, such as most elements' outer s, or in no orbital, as between the atoms. Most metals' empty p shells aren't projected on, so their neighbours' counts and shares take in part of that weight.", "These states are calculated without spin–orbit coupling, which would split Pb 6p and Se 4p.", "The remaining notes are on the crystal's structure and ground state.", "A real form can lie above another if it is made at high pressure or temperature. DFT can also misrank two forms, as r²SCAN puts rutile above anatase, and hcp Co above bcc.", "In our tests on oxides of divalent Mn or Ni, the gap in r²SCAN with a U was mostly too narrow, by up to 1.8 eV.", "With spin–orbit coupling a gap in r²SCAN+U is usually too narrow, so it needn't be nearer the real one than the gap without.", "r²SCAN+U can choose the wrong magnetic order, or give one to a crystal that really has none."], "caution": "The crystal's structure or ground state is in some doubt; see the notes after the results.", "structure": {"cell": {"a": 5.479, "b": 9.211, "c": 11.519}, "sites": [["Pb", "4a", 0, 0.1727, 0], ["Ni", "4a", 0, 0.1665, 0.3164], ["Se", "4a", 0, 0.1693, 0.6607], ["Se", "4a", 0, 0.4864, 0.853], ["O", "4a", 0, 0.0633, 0.7814], ["O", "4a", 0, 0.35, 0.4208], ["O", "8b", 0.2286, 0.3962, 0.9266], ["O", "8b", 0.2477, 0.2791, 0.6849]], "relaxed_in": "r²SCAN+U (U = 2.4 eV on Ni)", "starting_structure": "a measured one from the Crystallography Open Database"}, "values": {"filled_shells": {"Pb 6s": {"electrons_per_atom": 1.9, "centre_eV": -5.44, "lower_mark_eV": -7.1, "upper_mark_eV": -0.7}, "Pb 6p": {"electrons_per_atom": 0.9, "centre_eV": -3.07, "lower_mark_eV": -6.4, "upper_mark_eV": -1.0}, "Ni 3d": {"electrons_per_atom": 8.2, "centre_eV": -2.47, "lower_mark_eV": -5.0, "upper_mark_eV": -0.8}, "Se 4p": {"electrons_per_atom": 2.1, "centre_eV": -4.84, "lower_mark_eV": -6.6, "upper_mark_eV": -1.1}, "O 2p": {"electrons_per_atom": 4.9, "centre_eV": -2.86, "lower_mark_eV": -6.5, "upper_mark_eV": -0.7}}, "shares_within_0.3_eV_of_the_valence_band_top_percent": {"O 2p": 66, "Ni 3d": 12, "Se 4p": 7, "Pb 6s": 5, "Pb 6p": 1, "the rest": 8}, "shares_within_0.3_eV_of_the_conduction_band_bottom_percent": {"Ni 3d": 65, "Se 4p": 10, "O 2p": 9, "Pb 6p": 8, "the rest": 7}, "shares_of_the_highest_filled_state_percent": {"O 2p": 64, "Ni 3d": 13, "Se 4p": 7, "Pb 6s": 5, "Pb 6p": 1, "the rest": 10}, "shares_of_the_lowest_empty_state_percent": {"Ni 3d": 66, "Pb 6p": 11, "Se 4p": 7, "O 2p": 7, "Pb 6s": 1, "the rest": 8}}, "ground_state": {"method": "r²SCAN+U", "program": "our DFT code", "energy_above_hull_meV_per_atom": 6, "magnetic_order": "antiferromagnetic"}, "notes_on_the_results": {"notes": ["The remaining notes are on the crystal's structure and ground state.", "The crystal lies 6 meV per atom above another structure of this formula, a measured one (COD 4342415) in space group Pnma.", "The ground state's band edges weren't searched for again with spin–orbit coupling, so its gap with that may be too wide."]}, "run_times": {"this_property": ["Our DFT code, r²SCAN+U single point with density of states (40 atoms, 45 k-points, 330-point k-mesh for the density of states, spin-polarised): 4.3 min on 16 vCPUs (AMD EPYC)."]}}